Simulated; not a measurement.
{"formula": "K2MnO4", "space_group": "Pnma", "property": "electric field gradients and quadrupole couplings", "method": {"name": "r²SCAN+U (U = 1.7 eV on Mn)", "program": "dft", "known_error": "In our tests on 74 crystals, none a known magnet or with a U, 83 quadrupole couplings lay typically 10% from the measured ones, but small ones can be far off, and in four salts with nearly degenerate d orbitals Fe's Mössbauer splittings were mostly 1.6 to 3 times too large."}, "notes": ["The gradients are for atoms at rest. Vzz is the tensor's principal value of largest size. A coupling is the size of eQVzz/h, for the isotope's tabulated quadrupole moment Q (Stone, IAEA, INDC(NDS)-0833, 2021). A site's number counts its element's sites in the structure's order.", "The gradients are those of the magnetic state, whose order, uneven filling of the orbitals or slight distortion can give a site a gradient or an asymmetry that the structure's symmetry forbids. Where it makes a site's atoms differ, the largest is given. An NQR line leaves out the hyperfine field of that order, which would split it.", "The remaining notes are on the crystal's structure and ground state.", "In our tests on oxides, the gap in r²SCAN with a U missed measured ones by 0.5 eV on average, and was about as often too wide as too narrow.", "r²SCAN+U can choose the wrong magnetic order, or give one to a crystal that really has none."], "caution": "Some of these results are doubtful; see the notes after them.", "values": {"sites": {"K1": {"Vzz_1e21_V_per_m2": -1.77, "asymmetry": 0.56, "isotope": "39K", "quadrupole_coupling_size_MHz": 2.57, "highest_NQR_line_MHz": 1.35}, "K2": {"Vzz_1e21_V_per_m2": 0.95, "asymmetry": 0.15, "isotope": "39K", "quadrupole_coupling_size_MHz": 1.39, "highest_NQR_line_MHz": 0.698}, "Mn": {"Vzz_1e21_V_per_m2": 9.83, "asymmetry": 0.05, "Vzz_axis": "at 55° to its shortest bond (to O)", "isotope": "55Mn", "quadrupole_coupling_size_MHz": 78.4, "highest_NQR_line_MHz": 23.5}, "O1": {"Vzz_1e21_V_per_m2": -6.8, "asymmetry": 0.92, "isotope": "17O", "quadrupole_coupling_size_MHz": 4.21, "highest_NQR_line_MHz": 1.13}, "O2": {"Vzz_1e21_V_per_m2": -6.77, "asymmetry": 0.73, "isotope": "17O", "quadrupole_coupling_size_MHz": 4.19, "highest_NQR_line_MHz": 1.16}, "O3": {"Vzz_1e21_V_per_m2": -6.43, "asymmetry": 0.9, "isotope": "17O", "quadrupole_coupling_size_MHz": 3.98, "highest_NQR_line_MHz": 1.07}}}, "structure": {"cell": {"a": 7.628, "b": 5.812, "c": 10.321}, "sites": [["K", "4c", 0.0145, 0.25, 0.1965], ["K", "4c", 0.3377, 0.25, 0.9133], ["Mn", "4c", 0.2708, 0.25, 0.5785], ["O", "4c", 0.2038, 0.25, 0.427], ["O", "4c", 0.4848, 0.25, 0.5818], ["O", "8d", 0.1919, 0.0218, 0.6513]], "relaxed_in": "r²SCAN+U (U = 1.7 eV on Mn)", "starting_structure": "a calculated one from the Materials Project"}, "ground_state": {"method": "r²SCAN+U", "program": "dft", "energy_above_hull_meV_per_atom": 0, "magnetic_order": "ferromagnetic", "kind_of_order_is_decided_in_this_method": false}, "notes_on_the_results": {"notes": ["Among the atoms of Mn, Vzz lies along 2 different directions.", "By Löwdin's projections, Mn's d orbitals hold 5.16 electrons, and dxy + dx²−y² − (dxz + dyz)/2 − dz² is +0.31, with z along the axis of Vzz. These counts move charge from anions to cations, so they compare only between sites with like neighbours, and to about 0.03 electron. A positive imbalance makes Vzz more positive, but uneven p orbitals, which aren't counted, often outweigh it.", "Where the asymmetry is near 1, Vzz's sign and axis say little.", "The remaining notes are on the crystal's structure and ground state.", "The magnetic order is undecided, since the lowest states are too close to rank with confidence.", "The gap depends on the order: in r²SCAN+U and on the same k-points, another state, with opposed spins and no net moment, has a gap that is 0.20 eV wider.", "The electrons with a U may settle in several states, and this is the lowest that a search found in this cell."]}, "run_times": {"this_property": ["r²SCAN+U single point with electric field gradients (28 atoms, 90 k-points, spin-polarised): 48 s on 16 vCPUs (AMD EPYC).", "r²SCAN+U single point (28 atoms, 90 k-points, spin-polarised): 64 s on 16 vCPUs (AMD EPYC).", "Together these used 30 vCPU-minutes."]}}